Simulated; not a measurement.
{"formula": "C4H5FO2", "space_group": "P2_1/c", "property": "phonon spectrum", "method": {"name": "harmonic phonons by finite displacements in r²SCAN+rVV10", "program": "The DFT code for the forces and phonopy 4.13 for the interpolation, with our own scripts for the force constants and sums", "known_error": "In our tests of r²SCAN on insulators without moments, the highest optical frequency at Γ, without any longitudinal shift, was typically 1.3% from the measured one (91 crystals) and the entropy at 298 K 1.2% (62), with nine in ten within about 6 and 4%, but one soft polar mode was 30% too low."}, "notes": ["The force constants are from frozen waves at 8 distinct wavevectors, on a superlattice that is at least 10 Å across.", "The LO–TO splitting is from Born charges and ε∞ found by perturbation theory with r²SCAN.", "The sums over the modes are given whether or not the crystal survives to each temperature, and leave out anharmonicity and thermal expansion.", "The low modes, which move whole molecules or free atoms against one another, weren't tested against measurement.", "An instability between the calculated wavevectors could be missed, as could a weak one to a uniform strain.", "The Debye temperature is that of a Debye spectrum with the same mean frequency, and can lie far from the usual one, which rests on the sound waves.", "A negative frequency is an imaginary one.", "Wavevectors q are in the reciprocal axes of the conventional cell.", "The remaining notes are on the crystal's structure and ground state.", "In a crystal of molecules, the gap in r²SCAN+rVV10 was typically 35 to 45% narrower than by G₀W₀ in our tests."], "caution": "Some of these results are doubtful; see the notes after them.", "values": {"has_imaginary_modes": null, "highest_frequency_cm-1": 3400, "optical_frequencies_at_gamma_cm-1": [44, 58, 60, 61, 65, 71, 73, 77, 84, 89, 91, 95, 101, 105, 107, 108, 109, 115, 119, 124, 127, 143, 149, 154, 162, 175, 180, 188, 193, 202, 204, 206, 208, 217, 219, 220, 221, 382, 383, 383, 386, 417, 419, 419, 420, 542, 542, 544, 547, 583, 584, 587, 588, 674, 674, 675, 676, 752, 755, 755, 757, 800, 804, 807, 808, 856, 863, 872, 879, 928, 942, 942, 949, 950, 951, 953, 954, 1039, 1040, 1040, 1041, 1047, 1048, 1048, 1048, 1135, 1144, 1145, 1149, 1181, 1183, 1192, 1193, 1357, 1360, 1362, 1363, 1383, 1386, 1387, 1393, 1416, 1416, 1419, 1441, 1450, 1452, 1452, 1455, 1469, 1473, 1475, 1477, 1601, 1620, 1622, 1638, 1730, 1741, 1745, 1751, 3045, 3046, 3047, 3047, 3114, 3114, 3114, 3115, 3153, 3154, 3154, 3154, 3238, 3238, 3238, 3238, 3379, 3383, 3396, 3397], "frequencies_at_zone_boundary_cm-1": {"q = (0, 0, 1/2)": [28, 28, 38, 38, 60, 60, 70, 70, 78, 78, 80, 80, 90, 90, 92, 92, 104, 104, 107, 107, 116, 116, 125, 125, 146, 146, 156, 156, 183, 183, 188, 188, 202, 202, 209, 209, 216, 216, 223, 223, 382, 382, 386, 386, 419, 419, 419, 419, 542, 542, 546, 546, 583, 583, 588, 588, 675, 675, 675, 675, 753, 753, 756, 756, 802, 802, 807, 807, 861, 861, 876, 876, 935, 935, 947, 947, 953, 953, 958, 958, 1039, 1039, 1040, 1040, 1047, 1047, 1049, 1049, 1138, 1138, 1154, 1154, 1187, 1187, 1206, 1206, 1357, 1357, 1362, 1362, 1383, 1383, 1391, 1391, 1416, 1416, 1434, 1434, 1451, 1451, 1455, 1455, 1471, 1471, 1477, 1477, 1603, 1603, 1647, 1647, 1738, 1738, 1752, 1752, 3046, 3046, 3046, 3046, 3114, 3114, 3115, 3115, 3154, 3154, 3154, 3154, 3238, 3238, 3238, 3238, 3381, 3381, 3397, 3397], "q = (0, 1/2, 0)": [28, 28, 43, 43, 46, 46, 55, 55, 63, 63, 85, 85, 96, 96, 100, 100, 106, 106, 107, 107, 114, 114, 128, 128, 146, 146, 157, 157, 180, 180, 190, 190, 201, 201, 211, 211, 217, 217, 221, 221, 382, 382, 385, 385, 418, 418, 420, 420, 543, 543, 545, 545, 584, 584, 588, 588, 674, 674, 676, 676, 752, 752, 757, 757, 805, 805, 810, 810, 860, 860, 877, 877, 941, 941, 945, 945, 952, 952, 954, 954, 1039, 1039, 1040, 1040, 1047, 1047, 1049, 1049, 1140, 1140, 1149, 1149, 1181, 1181, 1193, 1193, 1359, 1359, 1366, 1366, 1385, 1385, 1391, 1391, 1417, 1417, 1426, 1426, 1452, 1452, 1455, 1455, 1472, 1472, 1477, 1477, 1611, 1611, 1636, 1636, 1740, 1740, 1748, 1748, 3046, 3046, 3047, 3047, 3114, 3114, 3114, 3114, 3153, 3153, 3154, 3154, 3238, 3238, 3238, 3238, 3383, 3383, 3397, 3397], "q = (0, 1/2, 1/2)": [39, 39, 45, 45, 47, 47, 65, 65, 76, 76, 85, 85, 87, 87, 93, 93, 102, 102, 109, 109, 119, 119, 124, 124, 143, 143, 157, 157, 186, 186, 186, 186, 201, 201, 208, 208, 218, 218, 222, 222, 382, 382, 385, 385, 419, 419, 419, 419, 544, 544, 544, 544, 584, 584, 587, 587, 674, 674, 675, 675, 753, 753, 755, 755, 803, 803, 807, 807, 861, 861, 876, 876, 942, 942, 942, 942, 953, 953, 958, 958, 1040, 1040, 1040, 1040, 1048, 1048, 1048, 1048, 1140, 1140, 1152, 1152, 1188, 1188, 1199, 1199, 1357, 1357, 1363, 1363, 1385, 1385, 1390, 1390, 1419, 1419, 1425, 1425, 1452, 1452, 1455, 1455, 1473, 1473, 1475, 1475, 1607, 1607, 1644, 1644, 1743, 1743, 1746, 1746, 3046, 3046, 3046, 3046, 3114, 3114, 3114, 3114, 3154, 3154, 3154, 3154, 3238, 3238, 3238, 3238, 3381, 3381, 3397, 3397], "q = (1/2, 0, 0)": [41, 44, 47, 49, 64, 68, 73, 74, 74, 74, 82, 83, 83, 90, 94, 94, 99, 102, 104, 105, 113, 118, 121, 121, 162, 162, 162, 165, 177, 180, 181, 184, 201, 202, 203, 205, 213, 216, 217, 222, 381, 382, 383, 383, 417, 419, 419, 421, 544, 544, 545, 546, 586, 586, 587, 589, 674, 674, 676, 676, 749, 750, 751, 752, 801, 804, 810, 813, 844, 850, 884, 890, 932, 936, 941, 949, 951, 953, 954, 955, 1035, 1036, 1037, 1037, 1044, 1046, 1047, 1050, 1132, 1137, 1146, 1152, 1182, 1187, 1190, 1190, 1349, 1360, 1360, 1364, 1376, 1388, 1394, 1402, 1425, 1426, 1428, 1428, 1450, 1450, 1454, 1455, 1467, 1469, 1474, 1478, 1615, 1622, 1624, 1625, 1742, 1749, 1750, 1769, 3046, 3046, 3047, 3047, 3114, 3114, 3114, 3115, 3154, 3154, 3154, 3154, 3238, 3238, 3238, 3238, 3381, 3383, 3399, 3399], "q = (1/2, 1/2, 0)": [44, 44, 53, 53, 63, 63, 70, 70, 75, 75, 79, 79, 87, 87, 95, 95, 101, 101, 106, 106, 115, 115, 121, 121, 162, 162, 164, 164, 178, 178, 183, 183, 201, 201, 206, 206, 214, 214, 218, 218, 382, 382, 383, 383, 417, 417, 420, 420, 544, 544, 545, 545, 586, 586, 589, 589, 674, 674, 676, 676, 749, 749, 752, 752, 802, 802, 812, 812, 847, 847, 888, 888, 936, 936, 944, 944, 951, 951, 955, 955, 1035, 1035, 1037, 1037, 1045, 1045, 1048, 1048, 1135, 1135, 1149, 1149, 1184, 1184, 1190, 1190, 1353, 1353, 1362, 1362, 1385, 1385, 1397, 1397, 1425, 1425, 1428, 1428, 1450, 1450, 1454, 1454, 1467, 1467, 1476, 1476, 1619, 1619, 1623, 1623, 1746, 1746, 1760, 1760, 3046, 3046, 3047, 3047, 3114, 3114, 3115, 3115, 3154, 3154, 3154, 3154, 3238, 3238, 3238, 3238, 3382, 3382, 3399, 3399], "q = (1/2, 0, 1/2)": [50, 50, 58, 58, 65, 65, 74, 74, 79, 79, 81, 81, 82, 82, 95, 95, 100, 100, 107, 107, 110, 110, 117, 117, 162, 162, 164, 164, 179, 179, 180, 180, 203, 203, 205, 205, 211, 211, 222, 222, 381, 381, 383, 383, 419, 419, 419, 419, 543, 543, 546, 546, 586, 586, 588, 588, 674, 674, 676, 676, 750, 750, 751, 751, 806, 806, 807, 807, 847, 847, 888, 888, 933, 933, 940, 940, 951, 951, 960, 960, 1036, 1036, 1037, 1037, 1046, 1046, 1048, 1048, 1134, 1134, 1150, 1150, 1184, 1184, 1191, 1191, 1354, 1354, 1363, 1363, 1382, 1382, 1397, 1397, 1426, 1426, 1428, 1428, 1452, 1452, 1452, 1452, 1470, 1470, 1475, 1475, 1615, 1615, 1627, 1627, 1745, 1745, 1760, 1760, 3046, 3046, 3047, 3047, 3114, 3114, 3115, 3115, 3154, 3154, 3154, 3154, 3238, 3238, 3238, 3238, 3382, 3382, 3399, 3399], "q = (1/2, 1/2, 1/2)": [52, 52, 55, 55, 67, 67, 71, 71, 77, 77, 81, 81, 89, 89, 93, 93, 100, 100, 103, 103, 114, 114, 116, 116, 162, 162, 164, 164, 180, 180, 180, 180, 203, 203, 208, 208, 210, 210, 220, 220, 382, 382, 382, 382, 419, 419, 419, 419, 543, 543, 546, 546, 586, 586, 588, 588, 674, 674, 676, 676, 750, 750, 751, 751, 807, 807, 807, 807, 848, 848, 888, 888, 936, 936, 937, 937, 950, 950, 960, 960, 1036, 1036, 1037, 1037, 1047, 1047, 1047, 1047, 1134, 1134, 1149, 1149, 1184, 1184, 1191, 1191, 1354, 1354, 1362, 1362, 1384, 1384, 1396, 1396, 1426, 1426, 1428, 1428, 1452, 1452, 1452, 1452, 1471, 1471, 1475, 1475, 1616, 1616, 1626, 1626, 1751, 1751, 1755, 1755, 3046, 3046, 3047, 3047, 3114, 3114, 3115, 3115, 3154, 3154, 3154, 3154, 3238, 3238, 3238, 3238, 3382, 3382, 3400, 3400]}, "dispersion_cm-1": {"(ζ, 0, 0)": {"ζ = 0": [0, 0, 0, 44, 58, 60, 61, 65, 71, 73, 77, 84, 91, 91, 95, 101, 105, "…", 3238, 3379, 3388, 3396, 3397], "ζ = 1/4*": [-17, 22, 40, 46, 47, 54, 58, 65, 67, 68, 82, 88, 89, 94, 99, "…", 3239, 3380, 3385, 3398, 3398], "ζ = 1/2": [41, 44, 47, 49, 64, 67, 73, 73, 73, 74, 82, 83, 83, 90, 94, 94, "…", 3238, 3238, 3381, 3383, 3399, 3399]}, "(0, ζ, 0)": {"ζ = 0": [0, 0, 0, 44, 58, 60, 61, 65, 71, 73, 77, 84, 89, 91, 95, 101, 105, "…", 3239, 3383, 3384, 3396, 3397], "ζ = 1/4*": [14, 26, 27, 44, 46, 51, 59, 62, 70, 72, 84, 85, 87, 91, 99, "…", 3238, 3383, 3384, 3397, 3397], "ζ = 1/2": [28, 28, 43, 43, 46, 46, 55, 55, 63, 63, 85, 85, 96, 96, 100, 100, 106, 106, 107, 107, 114, 114, 128, 128, 146, 146, 157, 157, 180, 180, "…", 3154, 3154, 3238, 3238, 3238, 3238, 3383, 3383, 3397, 3397]}, "(0, 0, ζ)": {"ζ = 0": [0, 0, 0, 44, 59, 60, 61, 65, 71, 73, 77, 86, 91, 95, 95, 101, 105, "…", 3238, 3238, 3379, 3383, 3396, 3397], "ζ = 1/4*": [14, 17, 39, 43, 51, 59, 62, 66, 76, 76, 78, 84, 92, 93, 96, "…", 3238, 3238, 3380, 3382, 3397, 3397], "ζ = 1/2": [28, 28, 38, 38, 60, 60, 70, 70, 78, 78, 80, 80, 90, 90, 92, 92, 104, 104, 107, 107, 116, 116, 125, 125, 146, 146, 156, 156, 183, 183, "…", 3154, 3154, 3238, 3238, 3238, 3238, 3381, 3381, 3397, 3397]}}, "density_of_states": {"bin_width_cm-1": 200, "percent_of_modes": [22, 8, 8, 6, 11, 11, 6, 8, 6, 0, 0, 0, 0, 0, 0, 8, 6]}, "mean_frequency_cm-1": 1084, "mean_frequency_by_element_cm-1": {"C": 861, "H": 1650, "O": 497, "F": 317}, "debye_temperature_of_the_mean_frequency_K": 2079, "widest_gap_cm-1": 1276, "branch_groups": [{"branches": 24, "range_cm-1": [0, 129], "kinetic_energy_percent": {"C": 35, "O": 32, "F": 23}}, {"branches": 4, "range_cm-1": [143, 165], "kinetic_energy_percent": {"O": 49, "C": 18, "F": 17, "H": 16}}, {"branches": 12, "range_cm-1": [172, 224], "kinetic_energy_percent": {"H": 34, "C": 33, "O": 26}}, {"branches": 4, "range_cm-1": [380, 387], "kinetic_energy_percent": {"C": 32, "O": 28, "F": 20, "H": 20}}, {"branches": 4, "range_cm-1": [417, 422], "kinetic_energy_percent": {"O": 45, "F": 23, "C": 23}}, {"branches": 4, "range_cm-1": [541, 549], "kinetic_energy_percent": {"C": 41, "O": 27, "H": 18, "F": 13}}, {"branches": 4, "range_cm-1": [583, 589], "kinetic_energy_percent": {"C": 63, "H": 28}}, {"branches": 4, "range_cm-1": [674, 676], "kinetic_energy_percent": {"F": 40, "C": 28, "O": 27}}, {"branches": 4, "range_cm-1": [749, 757], "kinetic_energy_percent": {"C": 68, "H": 23}}, {"branches": 4, "range_cm-1": [800, 813], "kinetic_energy_percent": {"H": 70, "C": 28}}, {"branches": 4, "range_cm-1": [844, 890], "kinetic_energy_percent": {"H": 89}}, {"branches": 8, "range_cm-1": [928, 960], "kinetic_energy_percent": {"C": 58, "O": 18, "H": 14}}, {"branches": 8, "range_cm-1": [1035, 1051], "kinetic_energy_percent": {"H": 60, "C": 35}}, {"branches": 4, "range_cm-1": [1132, 1159], "kinetic_energy_percent": {"H": 52, "C": 34, "O": 12}}, {"branches": 4, "range_cm-1": [1181, 1213], "kinetic_energy_percent": {"H": 46, "C": 38, "O": 15}}, {"branches": 4, "range_cm-1": [1349, 1369], "kinetic_energy_percent": {"H": 63, "C": 32}}, {"branches": 4, "range_cm-1": [1376, 1403], "kinetic_energy_percent": {"H": 64, "C": 33}}, {"branches": 4, "range_cm-1": [1415, 1442], "kinetic_energy_percent": {"C": 52, "H": 38}}, {"branches": 4, "range_cm-1": [1450, 1456], "kinetic_energy_percent": {"H": 94}}, {"branches": 4, "range_cm-1": [1467, 1480], "kinetic_energy_percent": {"H": 75, "C": 22}}, {"branches": 4, "range_cm-1": [1601, 1664], "kinetic_energy_percent": {"C": 80, "H": 18}}, {"branches": 4, "range_cm-1": [1730, 1769], "kinetic_energy_percent": {"C": 68, "O": 30}}, {"branches": 4, "range_cm-1": [3045, 3047], "kinetic_energy_percent": {"H": 97}}, {"branches": 4, "range_cm-1": [3114, 3115], "kinetic_energy_percent": {"H": 91}}, {"branches": 4, "range_cm-1": [3153, 3154], "kinetic_energy_percent": {"H": 91}}, {"branches": 4, "range_cm-1": [3238, 3239], "kinetic_energy_percent": {"H": 92}}, {"branches": 2, "range_cm-1": [3379, 3389], "kinetic_energy_percent": {"H": 94}}, {"branches": 2, "range_cm-1": [3396, 3400], "kinetic_energy_percent": {"H": 94}}], "zero_point_energy_meV_per_atom": 201.6, "vibrational_free_energy_meV_per_atom": {"50 K": 201, "100 K": 199, "200 K": 192, "298 K": 180, "600 K": 125, "1000 K": 13}, "vibrational_entropy_J_per_K_mol_atoms": {"50 K": 1.9, "100 K": 4.8, "200 K": 9.4, "298 K": 13.0, "600 K": 22.2, "1000 K": 31.3}, "isochoric_heat_capacity_J_per_K_mol_atoms": {"50 K": 3.0, "100 K": 5.4, "200 K": 8.0, "298 K": 10.3, "600 K": 15.9, "1000 K": 19.6}, "isochoric_specific_heat_at_298_K_J_per_g_K": 1.19, "mean_on_site_force_constant_N_per_m": {"C": 829, "H": 234, "O": 524, "F": 212}, "rms_displacement_along_one_axis_at_298_K_Å": null, "rms_displacement_along_one_axis_at_0_K_Å": null, "rms_displacement_by_axis_at_298_K_Å": null}, "structure": {"cell": {"a": 5.018, "b": 9.771, "c": 9.727, "beta": 112.7}, "sites": [["C", "4e", 0.02, 0.0147, 0.2453], ["C", "4e", 0.2365, 0.1069, 0.2444], ["C", "4e", 0.3526, 0.736, 0.6175], ["C", "4e", 0.4124, 0.169, 0.374], ["H", "4e", 0.1539, 0.7331, 0.0262], ["H", "4e", 0.2304, 0.0844, 0.4909], ["H", "4e", 0.2658, 0.1271, 0.1421], ["H", "4e", 0.3217, 0.7334, 0.7222], ["H", "4e", 0.406, 0.6332, 0.5925], ["O", "4e", 0.0414, 0.0216, 0.6514], ["O", "4e", 0.3878, 0.1496, 0.5033], ["F", "4e", 0.1375, 0.0392, 0.8921]], "relaxed_in": "r²SCAN+rVV10", "starting_structure": "a measured one from the Crystallography Open Database"}, "ground_state": {"method": "r²SCAN+rVV10", "program": "dft", "energy_above_hull_meV_per_atom": 218, "magnetic_order": "none"}, "notes_on_the_results": {"notes": ["No mode is imaginary at the wavevectors that were calculated. Between them the interpolation dips to 20i cm⁻¹ in a few modes, which is probably its own error. Calculated directly at q = (1/5, 0, 0), where it gave 20i, the lowest mode is 21 cm⁻¹.", "The optical frequencies at Γ are without the shift of the longitudinal modes, which takes none above the highest.", "The zone's boundary is listed only where a wave doubles the cell. The softest mode there has 43% of its kinetic energy on C, 29% on O and 23% on F.", "The displacements are unsettled and may be far off, and the sums at 50 to 200 K are less sure than the rest, since they rest on the longest waves, which the interpolation makes too soft.", "A mode at Γ or on the zone's boundary is too soft, beside the calculation's noise, to be sure of its frequency or that it's real.", "The dispersion's lines are in the reciprocal axes of the conventional cell, and run from Γ up to the wave that doubles the primitive cell. A point with * is interpolated, which is least sure for the lowest branches, and can make a real mode imaginary. At ζ = 0 the longitudinal modes have their shift for that direction. Here the interpolation may well make the lowest modes too soft. Only the lowest and the highest modes are listed, and … stands for the rest.", "The remaining notes are on the crystal's structure and ground state.", "Its volume ends 8% smaller than in the measured structure from which it began. The calculation leaves out thermal and zero-point expansion."]}, "run_times": {"this_property": ["r²SCAN+rVV10 single point, 366 runs: from 10 s (48 atoms, 32 k-points) to 2.8 min (240 atoms, 9 k-points) on 16 vCPUs (Intel Xeon), summing to 3.3 h.", "r²SCAN DFPT permittivity and Born charges with their ground state (48 atoms, 24 k-points, further k-points of its own for the field's response): 19 s on 16 vCPUs (Intel Xeon).", "phonopy, phonon spectrum and thermal properties from given force constants (48 atoms): 19 s on 4 vCPUs (AMD EPYC).", "phonopy, phonon density of states from given force constants (48 atoms): 6 s on 4 vCPUs (AMD EPYC).", "phonopy, phonon dispersion from given force constants (48 atoms): 2 s on 4 vCPUs (AMD EPYC).", "Together these used 53 vCPU-hours."]}}